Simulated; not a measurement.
{"formula": "CaTiGe2O7", "space_group": "C2", "property": "large polarons", "method": {"name": "r²SCAN, by Fröhlich's model and Feynman's solution of it, from the band masses, the Born charges and the vibrations at Γ", "program": "dft", "known_error": "In our tests on six simple semiconductors and halides, the electrons' coupling lay within 20% of the value that follows from measurements in five (listed by Devreese, arXiv:cond-mat/0004497) and was half of it in CuCl (whose measured phonon we took from memory), and holes, edges of d or f bands and compounds of Pb, Bi or Po weren't tested."}, "notes": ["Masses are in electron masses, at the polar phonons' energy from each band edge, and α is the Fröhlich coupling. The model leaves out short-range forces, which can trap a carrier whatever its α.", "Here k is in the reciprocal vectors of the cell that is given.", "The remaining notes are on the crystal's structure and ground state.", "In a wide-gap oxide of Ti, V, Nb, Ta, Mo or W, the gap in r²SCAN is typically 0 to 15% below the measured edge of absorption, by our tests."], "caution": "Some of these results are doubtful; see the notes after them.", "values": {"electron_frohlich_coupling": null, "electron_polaron_binding_meV": null, "electron_polaron_mass_m_e": null, "hole_frohlich_coupling": 6.73, "hole_polaron_binding_meV": null, "hole_polaron_mass_m_e": null, "mean_longitudinal_polar_phonon_meV": 53}, "structure": {"cell": {"a": 6.869, "b": 8.44, "c": 4.776, "beta": 100.44}, "sites": [["Ca", "2a", 0, 0, 0], ["Ti", "2a", 0, 0.5968, 0], ["Ge", "4c", 0.2222, 0.2732, 0.4259], ["O", "2b", 0, 0.1869, 0.5], ["O", "4c", 0.1097, 0.7848, 0.2598], ["O", "4c", 0.1705, 0.4493, 0.2317], ["O", "4c", 0.2182, 0.6253, 0.8014]], "relaxed_in": "r²SCAN", "starting_structure": "a calculated one from the Alexandria database"}, "ground_state": {"method": "r²SCAN", "program": "dft", "energy_above_hull_meV_per_atom": 29, "magnetic_order": "none"}, "notes_on_the_results": {"notes": ["ε∞ is 3.89 and ε₀ is too large to be sure of, and 1/ε∞ − 1/ε₀, as a mean over directions, is 0.213. The longitudinal polar modes that screen most lie between 7 and 111 meV. One mean stands for them only roughly.", "Electrons, at a point near k = (0.46, 0, −0.56): the conductivity mass is 4.3, and α uses ⟨√m⟩² = 3.6. Summed over the polar modes, α is 7.20, and with a mean phonon of 53 meV the length √(ħ/2mω) is 4.5 Å. The polaron is bound by 445 meV, and its mass is 80. The polaron's binding and mass are unsure, since so strongly coupled a carrier may well trap itself and hop, which a large polaron's model doesn't describe. None of these numbers for the electrons counts as a value, since in r²SCAN another valley at Γ, or a flat stretch of the band, lies within 0.05 eV of their edge, and the model leaves that out.", "Holes, at Γ: the conductivity mass is 3.0, and α uses ⟨√m⟩² = 3.5. Summed over the polar modes, α is 6.73, and with a mean phonon of 56 meV the length √(ħ/2mω) is 4.4 Å. The polaron is bound by 429 meV, and its mass is 71. With the band's anisotropy, the coupling adds to the polaron's mass, to first order, as α = 10.22 would in a round band. By direction and band, the masses run from about 0.89 to 8.4 or more, so one mass stands for them only roughly. The polaron's binding and mass count as no value, since so strongly coupled a carrier may well trap itself and hop, which a large polaron's model doesn't describe.", "Each band within 0.12 eV of an edge is calculated out to 0.4 Å⁻¹ from it, and interpolated smoothly between the calculated directions. The conductivity mass is from the carriers' mean squared speed in those bands, by Boltzmann's weights. Their kT is set to two fifths of the phonons' energy, so that a parabolic band's current would be carried at that energy.", "For the coupling and the range of masses, a band is taken as a parabola in each direction, which understates α and the polaron's mass where it flattens further out. Where it doesn't reach the phonons' energy, the parabola is fitted where it comes nearest to that, and is rough. In the coupling, a split-off band counts by its Boltzmann factor at 300 K, or is left out if it's over 0.04 eV away and flat in some direction. A polaron's mass is the conductivity mass times the factor that Feynman's whole solution gives for the ellipsoid that best fits its band.", "In this method a strain lowers the structure's energy, so it is mechanically unstable, and these values are for it undistorted."]}, "run_times": {"this_property": ["r²SCAN DFPT Γ-point phonons, permittivity and Born charges with their ground state (11 atoms, 75 k-points, further k-points of its own for the field's response): 24 s on 16 vCPUs (AMD EPYC).", "r²SCAN single point with band energies (11 atoms, 75 k-points, bands at 197 k-points): 9 s on 16 vCPUs (AMD EPYC).", "r²SCAN single point with band energies, 8 runs (11 atoms, 75 k-points): from 11 s (bands at 1 k-point) to 40 s (bands at 105 k-points) on 4 vCPUs (Intel Xeon), summing to 2.5 min.", "r²SCAN single point with band energies, 4 runs (11 atoms, 75 k-points, bands at 15 k-points): 18 to 33 s each on 4 vCPUs (Intel Xeon), summing to 1.7 min.", "Together these used 25 vCPU-minutes."]}}